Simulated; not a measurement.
{"kind": "the pinning of a ferroelectric domain wall by a point defect", "material": "AlN", "phase": "wurtzite (P6₃mc), whose non-polar parent has flat hexagonal layers. That phase is assumed, and needn't be the stable one, nor switch in practice", "condition": "on its own relaxed lattice", "wall": "180° wall on (10-10), the zigzag inversion boundary IDB*", "defect": "Mn in place of Al, with a charge of −1", "site": "at (0.333, 0.667, 0) of the non-polar parent's cell", "method": "Plane-wave PAW DFT at 0 K, with no applied field and no zero-point energy, in our DFT code, whose builds are named with the runs below. The main method is r²SCAN+rVV10, on whose forces the structures were relaxed. The periodic cell has 216 sites and two walls, and is 24 Å long. Its vectors are held at the clean cell's, midway through a step. The defect repeats every 9.3 Å along the wall, one to 93 Å², and every energy is for that area. A uniform background balances its charge, with no correction. Its images make a charged sheet, whose field can attract a wall that is more polarisable than a domain. One wall was put at 4 places, 2.7 Å apart. At each, the defect began on its own site, wherever the switching had carried that, and its diffusion wasn't searched. Deep in a domain the defect lies 7.2 Å or more from either wall. Each time DFT relaxed it, the learned potential PET-MAD then relaxed 11 shaken copies, and DFT tried the lowest other forms that it found, and those from the wall's other places, if any. A wall's stated distance leaves out any slide or lean of under a fifth of a step. At its lowest place, the host's moves and any empty site count from a clean cell whose wall lies only about there, which can shift them by 0.1 Å or more. A climbing elastic band joins each place to the next. It began on the clean wall's path, and on another too where PET-MAD found a lower one from other orders of the moving rows. The wall was held flat, so that all the rows of atoms in one plane reverse together, and PET-MAD proposed the band's steps. A wall that moves row by row meets lower barriers. The values in r²SCAN, PBEsol, LDA and HSE06 are single points on the main method's structures, stretched to each one's own lattice, which tend to agree better than separate relaxations would. Our DFT code's energies are on a shifted 2×2×1 k-mesh, at a cutoff of 540 eV (510 in HSE06). Its search for lower electronic states was on for each of those points, and the defect's were spin-polarised.", "numerical_checks": "For 55 cases in AlN, GaN and ZnO, a cell of 1.5 or 2 times the area, with longer columns, changed 54 bindings by 0.012 eV on average (7% of their mean size, and 0.15 eV at most, though some under 0.04 eV rose by half or more), and one by 0.22 eV, or 46% (GaN's N vacancy with a charge of +3, which took another form in the wider cell). But the barrier through the defect, less the clean wall's, fell in 46 of the 47 that have one, on average by about 100% of its mean size, and in nine enough to change its sign. For three defects in PbTiO₃, at 2.25 times the area, those two changes were 27% and 87%. For six at HfO₂'s Pbca wall, at twice the area, they were 7% and 104%, and for a charged vacancy the second changed sign. At another of HfO₂'s (010) walls three bindings fell by 8 to 38%, most for a charged vacancy that had held the wall partway through a step. So barriers, and such bindings, hold only for the cell that is named. Other walls of fluorites, and the niobates, hadn't been compared so. In 16 cases VASP's bindings on the same structures differed by 4% on average. Three times as many shaken copies changed none of 15 defects in AlN, HfO₂ and PbTiO₃ by over 1 meV, but shakes can miss a lower form altogether. Only fluorites can have had such starts, and the method says if they did. ", "series": ["The 180° wall on (10-10), the zigzag inversion boundary IDB*, in AlN, on its own relaxed lattice, with a defect at (0.333, 0.667, 0) of the non-polar parent's cell, in a supercell of 216 sites, changing the defect"], "lab_check": "No measured barrier or binding energy was found, nor any directly measured wall energy, so those are unchecked. The main method met five of six marks on walls' structure and gap, which were set beforehand. At GaN's (10-10) wall one domain's Ga layers lie 7.5 pm along c from the other's N layers, against a measured 8 ± 1 (7% less), and the wall expands by 4.7 pm, against 0 ± 4, which is the miss (1.7% of the planes' spacing; Labat et al., doi:10.1021/acsnano.5b03857). That plane is lower than (11-20), as is seen. The gap there is unchanged within 0.4%, where luminescence suggests a fall of 0.55% (arXiv:1607.04036). That met its mark only barely, so small changes of a gap shouldn't be trusted. In GaN with 31% Sc, the steps between facing columns are 2% larger for the metals, and 15% smaller for N, than those imaged in a film that its authors modelled at that share (arXiv:2312.08645).", "frame": "The wall lies in the xy plane, with the domain A above it and B below, and a step moves it upwards, so that B grows. From the non-polar parent, A's cations are shifted against its anions towards +x, and B's towards −x, and at a 90° wall both towards +z as well. A row is a line of atoms along x.", "meanings": "The binding energy is how far the lowest of the wall's places lies below the defect deep in the domain that it prefers. It's about zero or negative for a defect that repels the wall. The highest climb is the largest rise from any place to a later one as the wall passes, where steps beyond those calculated are taken to have the clean barrier.", "binding_energy_eV": {"r²SCAN+rVV10": 0.04, "r²SCAN": 0.041, "PBEsol": 0.04, "LDA": 0.041, "HSE06": 0.046}, "energy_deep_in_B_less_that_deep_in_A_eV": {"r²SCAN+rVV10": 0.0, "r²SCAN": 0.0, "PBEsol": 0.0, "LDA": 0.0, "HSE06": 0.0}, "clean_wall's_barrier_eV": {"r²SCAN+rVV10": 3.109, "r²SCAN": 3.11, "PBEsol": 2.868, "LDA": 2.976, "HSE06": 3.071}, "barrier_of_the_step_through_the_defect_upwards_and_downwards_eV": {"r²SCAN+rVV10": [3.279, 3.046], "r²SCAN": [3.287, 3.058], "PBEsol": [2.997, 2.778], "LDA": [3.083, 2.861], "HSE06": [3.267, 3.037]}, "highest_climb_to_pass_the_defect_upwards_and_downwards_eV": {"r²SCAN+rVV10": [3.28, 3.28], "r²SCAN": [3.29, 3.279], "PBEsol": [3.01, 3.019], "LDA": [3.109, 3.118], "HSE06": [3.267, 3.249]}, "agreement": "The methods agree on the sign of the defect's binding energy to the wall, and span 13% of the largest value. The methods include one that is about zero for the barrier of the step through the defect, as the mean of its two directions, less the clean wall's, and span 105% of the largest value. The methods agree on the sign of the highest climb to pass the defect, in the harder direction, less the clean wall's barrier, and span 28% of the largest value.", "as_the_wall_passes": {"states": ["defect deep in A", "wall 3.6 Å below the defect", "top of band 1", "wall 0.9 Å below the defect", "top of band 2", "wall 1.8 Å above the defect", "top of band 3", "wall 4.5 Å above the defect", "defect deep in B"], "energies_eV": {"r²SCAN+rVV10": [0.0, -0.04, 3.24, -0.04, 3.239, 0.194, 3.133, 0.017, 0.0], "r²SCAN": [0.0, -0.041, 3.242, -0.038, 3.25, 0.192, 3.133, 0.017, 0.0], "PBEsol": [0.0, -0.031, 2.979, -0.04, 2.957, 0.179, 2.893, 0.015, 0.0], "LDA": [0.0, -0.032, 3.078, -0.041, 3.042, 0.182, 3.002, 0.016, 0.0], "HSE06": [0.0, -0.038, 3.202, -0.046, 3.221, 0.183, 3.094, 0.017, 0.0]}}, "in_r²SCAN+rVV10": {"clean_wall_energy_mJ_per_m2": 257, "single_domain": {"lattice_Å": {"a": 3.104, "c": 4.973}, "change_of_polarisation_as_the_wall_passes_by_Berry_phases_µC_per_cm2": 269.7}, "deep_in_A": {"Mn in place of Al": {"distances_to_the_nearest_counter_ions_Å": [2.05, 2.05, 2.05, 2.06, 3.1], "Bader_charge": 1.28, "moment_µB": 4.25}, "furthest_move_of_a_host_atom": "N, by 0.17 Å"}, "deep_in_B": {"Mn in place of Al": {"distances_to_the_nearest_counter_ions_Å": [2.05, 2.05, 2.05, 2.06, 3.1], "Bader_charge": 1.28, "moment_µB": 4.25}, "furthest_move_of_a_host_atom": "N, by 0.17 Å"}, "at_the_lowest_of_the_wall's_places": {"Mn in place of Al": {"distances_to_the_nearest_counter_ions_Å": [2.02, 2.02, 2.05, 2.15, 3.02], "Bader_charge": 1.28, "moment_µB": 4.25}, "furthest_move_of_a_host_atom": "N, by 0.18 Å"}}, "from_the_last_filled_level_to_the_first_empty_one_on_the_k-mesh_deep_in_A_deep_in_B_and_at_the_lowest_place_eV": {"about": "The charged sheet bends the bands across this cell, which can narrow these by 1 eV or more, and in a squat cell its images can widen them. So they're neither the crystal's gap nor a lone defect's level.", "r²SCAN+rVV10": [3.19, 3.19, 3.11], "HSE06": [4.31, 4.31, 4.26], "with_the_walls_and_no_defect": {"r²SCAN+rVV10": 5.5, "HSE06": 6.26}}, "structure_in_r²SCAN+rVV10": {"about": "The atoms within 3.9 Å of the defect at the lowest of the wall's places, in Å from it.", "atoms": ["Mn 0.000 0.000 0.000", "N -0.584 -1.684 0.952", "N -0.584 1.684 0.952", "N 0.009 0.000 -2.046", "N 2.151 0.000 -0.066", "Al 1.881 0.000 -1.899", "Al -2.425 -1.563 0.870", "Al -2.425 1.564 0.870", "N -3.021 0.000 0.012", "Al 0.063 -1.563 2.665", "Al 0.063 1.564 2.665", "Al 0.054 -3.105 0.002", "Al 0.054 3.105 0.002", "Al 2.563 -1.546 0.841", "Al 2.563 1.547 0.841", "Al -0.612 1.554 -2.770", "Al -0.612 -1.554 -2.770", "Al -3.080 0.000 -1.866", "N -0.523 0.000 3.566", "N -0.039 -3.105 -1.892", "N -0.039 3.105 -1.892", "N 1.966 -1.553 2.655", "N 1.966 1.553 2.655", "N 1.981 -3.106 -0.015", "N 1.981 3.106 -0.015"]}, "run_times": ["r²SCAN+rVV10 relaxation of the unit cell in our DFT code, with starts or steps proposed by the learned potential PET-MAD, and its Berry phases (4 atoms): 26 s on 8 vCPUs (AMD EPYC).", "r²SCAN+rVV10 relaxations and elastic bands of a clean wall in our DFT code, with starts or steps proposed by the learned potential PET-MAD (36 atoms): 259 s on 8 vCPUs (AMD EPYC).", "r²SCAN+rVV10 single points in our DFT code, with a search for lower electronic states (36 atoms): 39 s on 8 vCPUs (AMD EPYC).", "r²SCAN+rVV10 relaxations and elastic bands of the clean wall in the defect's cell, in our DFT code, with starts or steps proposed by the learned potential PET-MAD (216 atoms): 725 s on 32 vCPUs (AMD EPYC).", "r²SCAN+rVV10 relaxations of the defect with the wall at one place, in our DFT code, with starts or steps proposed by the learned potential PET-MAD, 6 runs (216 atoms): 191 to 589 s each on 16 vCPUs (Intel Xeon, Intel Xeon 6975P-C).", "r²SCAN+rVV10 relaxations in our DFT code, where the defect's forms at the wall's places differed, from each other's: 5 s on 16 vCPUs (AMD EPYC).", "r²SCAN+rVV10 elastic bands of one step of the wall, in our DFT code, with starts or steps proposed by the learned potential PET-MAD, 3 runs (216 atoms): 2,084 to 7,457 s each on 16 vCPUs (AMD EPYC 9755, Intel Xeon 6975P-C).", "r²SCAN+rVV10 single points in our DFT code, with a search for lower electronic states, 2 runs (216 atoms): 151 to 2,407 s each on 16 vCPUs (AMD EPYC).", "r²SCAN relaxation of the unit cell in our DFT code, with starts or steps proposed by the learned potential PET-MAD, and its Berry phases (4 atoms): 22 s on 8 vCPUs (AMD EPYC).", "r²SCAN single points in our DFT code, with a search for lower electronic states, 2 runs (216 atoms): 135 to 4,815 s each on 16 vCPUs (AMD EPYC, Intel Xeon).", "PBEsol relaxation of the unit cell in our DFT code, with starts or steps proposed by the learned potential PET-MAD, and its Berry phases (4 atoms): 20 s on 8 vCPUs (AMD EPYC).", "PBEsol single points in our DFT code, with a search for lower electronic states, 2 runs (216 atoms): 72 to 1,995 s each on 16 vCPUs (AMD EPYC, Intel Xeon).", "LDA relaxation of the unit cell in our DFT code, with starts or steps proposed by the learned potential PET-MAD, and its Berry phases (4 atoms): 17 s on 8 vCPUs (AMD EPYC).", "LDA single points in our DFT code, with a search for lower electronic states, 2 runs (216 atoms): 82 to 1,568 s each on 16 vCPUs (AMD EPYC, Intel Xeon).", "HSE06 relaxation of the unit cell in our DFT code, with starts or steps proposed by the learned potential PET-MAD (4 atoms): 19 s on 8 vCPUs (AMD EPYC).", "HSE06 single points in our DFT code, with a search for lower electronic states (216 atoms): 58 s on one H200.", "HSE06 single points in our DFT code, with a search for lower electronic states (216 atoms): 286 s on one H100."]}